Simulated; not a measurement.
{"formula": "Ta4AlC3", "space_group": "P6_3/mmc", "property": "the elastic constants, and the bulk, shear and Young's moduli, in a hybrid", "method": {"name": "small strains in a hybrid, starting from the crystal as relaxed in HSEsol", "program": "dft", "run_in": "HSEsol", "as_run": ["The DFT code strained the relaxed crystal in HSEsol. Its stresses are corrected for a coarse k-mesh by runs of r²SCAN. r²SCAN has next to no gap there, so that correction is rough."], "in_general": "The crystal is strained slightly along each independent direction, in the hybrid that relaxed it and its own magnetic order. Each cell's atoms are relaxed on a coarse k-mesh, and r²SCAN's change of stress on a fine one corrects for that, except in a magnetic or correlated insulator, or where a strain nearly closes r²SCAN's gap. The moduli are Hill's means at 0 K. The DFT code relaxes the crystal and each strained cell's atoms, and gives the stresses. Our own scripts combine them and fit the constants.", "caveats": ["Two forms have this group. This is α, of the Ti₄AlN₃ type, and β is calculated apart."]}, "caution": "Some of these results are doubtful; see the notes after them.", "values": {"bulk_modulus_in_GPa": 263, "shear_modulus_in_GPa": 172, "Young's_modulus_in_GPa": 423}, "structure": {"cell": {"a": 3.103, "c": 23.988}, "sites": [["Ta", "4e", 0, 0, 0.1571], ["Ta", "4f", "1/3", "2/3", 0.0552], ["Al", "2c", "1/3", "2/3", 0.25], ["C", "2a", 0, 0, 0], ["C", "4f", "1/3", "2/3", 0.6078]], "relaxed_in": "HSEsol", "starting_structure": "a measured one from the Crystallography Open Database"}, "notes_on_the_results": {"notes": ["The DFT code strained the relaxed crystal in HSEsol. Its stresses are corrected for a coarse k-mesh by runs of r²SCAN. r²SCAN has next to no gap there, so that correction is rough.", "Elastic constants in GPa (atoms relaxed under strains of about 2%, x along a and y in the plane of a and b): C₁₁ = 496, C₁₂ = 169, C₁₃ = 159, C₃₃ = 410, C₄₄ = 199.", "A polycrystal, by Hill's mean: bulk modulus 263 GPa, shear modulus 172 GPa, Young's modulus 423 GPa, Poisson's ratio 0.23.", "A strain moves atoms by up to 0.07 Å, so a constant may depend on the strain's size.", "With 64 k-points on the coarse mesh in place of 49, the bulk and shear moduli are 263 and 171 GPa, and single strains' stiffnesses move by up to 2%.", "Held at the hybrid's lattice and not its own, and with its atoms relaxed, r²SCAN gives a bulk modulus of 273 GPa and a shear modulus of 168 GPa."], "on_the_method": {"caveats": ["With 64 k-points on the coarse mesh in place of 49, the bulk and shear moduli are 263 and 171 GPa, and single strains' stiffnesses move by up to 2%."]}}, "run_times": {"this_calculation": ["r²SCAN relaxation in a fixed cell for the elastic constants, 5 runs (16 atoms, 1,083 k-points): from 22 s to 2.8 min (both of those: 6 steps) on 16 vCPUs, summing to 8.1 min.", "HSEsol relaxation in a fixed cell for the elastic constants, 4 runs (16 atoms, 49 k-points): from 40 s (3 steps) to 7.0 min (6 steps) on 16 vCPUs, summing to 13 min.", "r²SCAN single point for the elastic constants, 8 runs (16 atoms): from 4 s (64 k-points) to 10 s (49 k-points) on 4 vCPUs, summing to 55 s.", "r²SCAN single point for the elastic constants, 4 runs (16 atoms, 1,083 k-points): 4 to 32 s each on 16 vCPUs, summing to 66 s.", "HSEsol single point for the elastic constants, 4 runs (16 atoms, 64 k-points): 36 to 89 s each on 16 vCPUs (AMD EPYC), summing to 4.2 min.", "Together these used 7.2 vCPU-hours."]}}